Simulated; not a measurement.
{"step": "Ir(CH2CHCH2)* → Ir(CH2CCH2)* + H*", "face": "IrSi(011)", "about": "Part of a network of reactions for the thermal atomic layer deposition of IrSi on itself. The slab was cut from the crystal at rev-vdW-DF2's lattice (a = 5.556, b = 3.295, c = 6.265 Å), and is 7.4 Å thick, with its lowest 50% of atoms held and Si outermost. In rev-vdW-DF2 it had the lowest surface energy, by only 1 to 3%, of 38 endings of 9 low-index faces that aren't polar, each in its smallest cell, at chemical potentials midway between those of the film's equilibria with its two neighbouring solids. In rev-vdW-DF2's tests of this slab with Cl, CO and an adatom, a finer k-mesh than the energies' moved an energy of adsorption by up to 0.03 eV (1.6%), and more held layers by 0.07 eV (4.1%), where the percentages are of those energies' mean size.", "method": "Plane-wave PAW DFT in our DFT code. rev-vdW-DF2 made the structures and vibrations, from starts that learned potentials proposed, and r²SCAN+rVV10, optB88-vdW and RPBE are single points on those structures. optB88-vdW is close kin to rev-vdW-DF2, so their agreement shows little, and RPBE has no dispersion, so it binds large fragments too weakly. A star marks what is adsorbed. Each fragment is alone in its cell on a clean face, where a film that grows is crowded and rough. Energies are electronic, with no zero-point energy unless they say so. The slab is Ir48Si48, with its lowest 48 atoms held, in a cell of 1.57 nm² by 25 Å, with a dipole correction. Its k-mesh is 2×2 shifted for structures and 2×2 shifted for energies, which are extrapolated from a Gaussian smearing of 0.2 eV. Each energy had a search for lower electronic states. rev-vdW-DF2's also tested for a magnet, and the other methods have spin only where it found one. Wavenumbers are with the slab held still, so by the reduced mass the stretch of a bond to one of its atoms is too low, by up to about half where that atom is much the lighter. Reactants and products are each at their lowest found, and apart, from runs that aren't among those timed here. Atoms count as bonded within 1.22 times the sum of their covalent radii plus 0.1 Å, and hollows of different stacking aren't told apart.", "search": "The learned potential PET-MAD began 18 scans and 40 guesses with the bonds half made, and refined the lowest, which it also tried at 24 other places. Another learned potential climbed from 32 copies of the lowest tops. DFT tried 1 of the lowest paths, and a lower one may exist. Moves between sites and conformers are taken to be faster than the step. One calculator jumped between all these structures, which is the likely cause of any warning on its trajectory's energy.", "known_errors": ["Against 15 barriers of small molecules on Ru, Rh, Ir and NiAl, derived from measurements (three are those of functionals that match molecular beams, one of them RPBE), the mean absolute error was 0.41 eV (46% of the mean size) in rev-vdW-DF2, 0.50 (55%) in r²SCAN+rVV10, 0.35 (39%) in optB88-vdW and 0.16 (18%) in RPBE. On average rev-vdW-DF2 put the 7 from the gas 0.56 eV (77%) too low, the 5 splittings on the surface 0.29 eV (31%) too low and the 3 recombinations 0.28 eV (22%) too high. In rev-vdW-DF2, 29 differences between them of over 0.2 eV (0.87 on average) were 58% off, and 86% had the right sign. So rev-vdW-DF2 missed our pass mark (0.2 eV and 25%, with differences under 50% off and 85% right in sign). RPBE met it. Trends between faces are barely tested. No measured case had a halogen, a precursor or a large ligand, or was on Mo or a silicide.", "In all 26 whole reactions that were checked against tabulated enthalpies (of metal halides, carbonyls and RuO₄), all four methods put the way from the gaseous precursor to the film too far uphill, by a mean 1.6 to 1.9 eV a molecule (47% to 57% of the mean size). Their spread doesn't show this error, and how it's shared among the steps is unknown.", "A random 162 steps were searched again on PET-MAD alone, about three times as hard and from another seed. In rev-vdW-DF2 its top was over 0.1 eV lower (about 14% of a typical barrier) in 24, and that much higher in 11. Only 10 of the lower ones were converged saddles that lead to the products, and those were at most 0.5 eV lower.", "As a test of the program alone, VASP made r²SCAN+rVV10 single points on the same structures for 1099 steps of smaller fragments without spin. Its barriers differed from our DFT code's by a mean 0.004 eV (0.6% of their mean size), and by at most 0.03."], "outcome": "The top is a saddle that was converged on DFT's forces, with a negative curvature along its mode. DFT relaxations from its two sides gave the structures before and after it. Those could stop at 0.05 eV/Å, so either may be a shelf and no true minimum.", "top_above_the_reactants_eV": {"rev-vdW-DF2": 1.3, "r²SCAN+rVV10": 1.3, "optB88-vdW": 1.39, "RPBE": 1.49, "range": "0.19 eV, 14% of their mean size (0.09 eV without RPBE)"}, "reaction_energy_eV": {"rev-vdW-DF2": 0.71, "r²SCAN+rVV10": 0.65, "optB88-vdW": 0.8, "RPBE": 1.03, "range": "0.38 eV, 48% of their mean size (0.15 eV without RPBE)", "signs": "agree"}, "rates": {"about": "By transition-state theory, at kT/h over the highest in free energy of the top and the two sides, with no tunnelling, diffusion or count of equivalent paths. Where two fragments meet, a constant is per site, and is to be multiplied by both coverages. The adsorbate's atoms vibrate harmonically on a rigid slab, with imaginary modes and those under 50 cm⁻¹ raised to that, which understates the entropy of what is loosely bound.", "°C": [200, 300, 400], "forward": {"rev-vdW-DF2_zero_point_change_to_the_top_eV": -0.19, "rev-vdW-DF2_prefactor_over_the_top_at_300_°C_per_s": "2.0e+12", "log10_rate_constant_per_s": {"rev-vdW-DF2": [0.3, 2.5, 4.0], "r²SCAN+rVV10": [0.4, 2.5, 4.0], "optB88-vdW": [-0.6, 1.7, 3.3], "RPBE": [-1.6, 0.8, 2.6], "range": [2.0, 1.7, 1.4], "range_without_RPBE": [1.0, 0.8, 0.7]}}, "backward": {"rev-vdW-DF2_zero_point_change_to_the_top_eV": -0.04, "rev-vdW-DF2_prefactor_over_the_top_at_300_°C_per_s": "1.9e+13", "log10_rate_constant_per_s": {"rev-vdW-DF2": [7.4, 8.5, 9.2], "r²SCAN+rVV10": [6.8, 7.9, 8.8], "optB88-vdW": [7.3, 8.4, 9.2], "RPBE": [8.7, 9.6, 10.2], "range": [1.9, 1.7, 1.4], "range_without_RPBE": [0.6, 0.6, 0.4]}}}, "in_rev-vdW-DF2": {"apart": {"Ir(CH2CHCH2)*": "Ir to 4 Ir and 2 Si", "Ir(CH2CCH2)*": "Ir to 4 Ir and 2 Si; C to 1 Si; C to 1 Ir", "H*": "H to 1 Ir"}, "along_the_path": {"before": {"eV_against_the_top_on_the_structures_mesh": -1.21, "parting_C5–H6_Å": 1.1, "bonded": "Ir to 4 Ir and 2 Si; C to 1 Si"}, "top": {"eV_against_the_top_on_the_structures_mesh": 0.0, "parting_C5–H6_Å": 1.62, "bonded": "Ir to 4 Ir and 2 Si; C to 1 Si"}, "after": {"eV_against_the_top_on_the_structures_mesh": -1.09, "parting_C5–H6_Å": 2.93, "bonded": "Ir to 4 Ir and 2 Si; C to 1 Ir; C to 1 Si"}}, "at_the_top": {"bonds_to_the_slab_Å": {"Ir1–Si(s)": [2.38, 2.5], "Ir1–Ir(s)": [2.7, 2.72, 2.82, 2.89], "C7–Si(s)": [1.98]}, "own_bonds_Å": {"Ir1–C2": 2.19, "C2–H3": 1.09, "C2–H4": 1.09, "Ir1–C5": 1.96, "C2–C5": 1.42, "Ir1–H6": 1.7, "C5–C7": 1.47, "C7–H8": 1.1, "C7–H9": 1.1}, "bader_charge_e": -0.76, "bader_charges_e": {"Ir1": -0.18, "C2": -0.07, "H3": 0.05, "H4": 0.06, "C5": -0.17, "H6": -0.04, "C7": -0.51, "H8": 0.04, "H9": 0.06}, "work_function_eV": {"clean": 4.95, "with_it": 4.54}, "d_band_centre_of_the_bonded_atoms_when_clean_eV": -2.11, "largest_move_of_a_slab_atom_Å": 0.38, "wavenumbers_cm-1": "930i 95 124 130 138 159 250 344 407 474 576 633 640 706 870 888 936 1029 1096 1332 1368 1412 1796 2940 3006 3014 3091", "structure_Å": "Ir1 0.00 0.00 0.84; C2 0.28 1.30 2.59; H3 0.67 0.75 3.45; H4 0.70 2.29 2.43; C5 -1.04 1.04 2.13; H6 -1.01 -0.58 2.07; C7 -2.41 1.57 2.15; H8 -2.51 2.43 2.83; H9 -3.14 0.79 2.44; Si(s) 0.07 -0.01 -1.66; Ir(s) 2.08 1.14 -0.82; Ir(s) -2.24 -0.32 -0.85; Ir(s) -0.20 -2.24 -0.65; Ir(s) -0.53 2.21 -0.66; Si(s) 2.00 -1.19 0.32; Si(s) -2.83 1.91 0.25"}}, "run_times": ["a search for a fragment's poses with the learned potential PET-MAD (105 atoms): 576 s on 16 vCPUs (AMD EPYC).", "a search for a step's saddles with the learned potential PET-MAD (105 atoms): 1,296 s on 16 vCPUs (Intel Xeon).", "rev-vdW-DF2 search for a saddle and its ends in our DFT code, with the learned potential PET-MAD choosing the steps (105 atoms): 1,681 s on 16 vCPUs (Intel Xeon).", "rev-vdW-DF2 relaxation of a slab in our DFT code (96 atoms): 55 s on 16 vCPUs (AMD EPYC).", "rev-vdW-DF2 single point on a slab in our DFT code, with a search for lower electronic states, 3 runs (96 to 105 atoms): 29 to 523 s each on 16 vCPUs (AMD EPYC, Intel Xeon).", "r²SCAN+rVV10 single point on a slab in our DFT code, with a search for lower electronic states, 2 runs (96 to 105 atoms): 116 to 149 s each on 16 vCPUs (AMD EPYC).", "optB88-vdW single point on a slab in our DFT code, with a search for lower electronic states, 2 runs (96 to 105 atoms): 31 to 132 s each on 16 vCPUs (AMD EPYC, Intel Xeon).", "RPBE single point on a slab in our DFT code, with a search for lower electronic states, 2 runs (96 to 105 atoms): 21 to 68 s each on 16 vCPUs (AMD EPYC, Intel Xeon).", "searches for saddles and their ends with a learned potential, and not DFT (105 atoms): 13 s on one shared H100.", "rev-vdW-DF2 force constants of an adsorbate by finite differences in our DFT code, 2 runs (105 atoms): 452 to 761 s each on 16 vCPUs (AMD EPYC)."]}